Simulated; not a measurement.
{"series": "A free film of a compound in the phase polar orthorhombic (Pca2₁) with (001) faces, 8 layers of cations thick, at its crystal's own lattice, with 2 × (H2O taken up) on each face of the cell, with 1 × (H⁺ taken off on the polarisation's positive face and H⁺ added on its negative one) in the cell", "what_changes": "the compound", "about": "These values are gathered from the members' own records, and the series may have further members that aren't given here. A pair of members is compared in the methods that have both. The methods disagree on it if two put it in opposite orders, each by more than any stated margin, and it's otherwise too close to tell if one is within that margin. Signs are counted likewise. A percentage is null where the mean size is within the margin. Agreement between methods doesn't show that they're right.", "quantities": [{"quantity": "the mean surface energy of its two faces, against free H2O at 0 K, in J/m²", "methods_and_checks": ["Single points, in VASP unless another code is named, on r²SCAN+rVV10 structures that the learned potential PET-MAD searched, at 0 K with static nuclei. One-shot HSE06 is HSE06's energy and levels on r²SCAN+rVV10's orbitals, without self-consistency. It hasn't been checked against measurements. A search with twice the effort, from another seed, found a lower form, by over 0.02 J/m², in 3 of 34 films with an ending or moved ions that keep their phase. The largest gain was 0.09 J/m², or 8% of their mean surface energy. The records give the forms so found, but a film with no such start may have missed as much."], "members": [{"member": "HfO2", "r²SCAN+rVV10": -0.179, "r²SCAN": -0.222, "PBEsol": -0.291, "LDA": -0.627, "one-shot HSE06": -0.091, "HSE06": -0.096}, {"member": "ZrO2", "r²SCAN+rVV10": -0.193, "r²SCAN": -0.228, "PBEsol": -0.287, "LDA": -0.606, "one-shot HSE06": -0.097, "HSE06": -0.102}, {"member": "Hf0.5Zr0.5O2", "r²SCAN+rVV10": -0.191, "r²SCAN": -0.231, "PBEsol": -0.292, "LDA": -0.615, "one-shot HSE06": -0.099, "HSE06": -0.104}], "agreement": {"margin": 0.02, "all methods": {"on_each_member's_sign": {"agree": 3, "disagree": 0}, "on_each_pair's_order": {"agree": 0, "disagree": 0, "too_close_to_tell": 3}}, "r²SCAN against r²SCAN+rVV10": {"on_each_member's_sign": {"agree": 3, "disagree": 0}, "on_each_pair's_order": {"agree": 0, "disagree": 0, "too_close_to_tell": 3}, "mean_difference": -0.0393, "mean_absolute_difference_as_percent_of_the_mean_size": 21.0, "mean_absolute_difference_in_changes_between_members_as_percent_of_their_mean_size": null}, "PBEsol against r²SCAN+rVV10": {"on_each_member's_sign": {"agree": 3, "disagree": 0}, "on_each_pair's_order": {"agree": 0, "disagree": 0, "too_close_to_tell": 3}, "mean_difference": -0.102, "mean_absolute_difference_as_percent_of_the_mean_size": 54.5, "mean_absolute_difference_in_changes_between_members_as_percent_of_their_mean_size": null}, "LDA against r²SCAN+rVV10": {"on_each_member's_sign": {"agree": 3, "disagree": 0}, "on_each_pair's_order": {"agree": 0, "disagree": 0, "too_close_to_tell": 3}, "mean_difference": -0.428, "mean_absolute_difference_as_percent_of_the_mean_size": 228.2, "mean_absolute_difference_in_changes_between_members_as_percent_of_their_mean_size": null}, "one-shot HSE06 against r²SCAN+rVV10": {"on_each_member's_sign": {"agree": 3, "disagree": 0}, "on_each_pair's_order": {"agree": 0, "disagree": 0, "too_close_to_tell": 3}, "mean_difference": 0.092, "mean_absolute_difference_as_percent_of_the_mean_size": 49.0, "mean_absolute_difference_in_changes_between_members_as_percent_of_their_mean_size": null}, "HSE06 against r²SCAN+rVV10": {"on_each_member's_sign": {"agree": 3, "disagree": 0}, "on_each_pair's_order": {"agree": 0, "disagree": 0, "too_close_to_tell": 3}, "mean_difference": 0.087, "mean_absolute_difference_as_percent_of_the_mean_size": 46.4, "mean_absolute_difference_in_changes_between_members_as_percent_of_their_mean_size": null}}}, {"quantity": "the film's energy over the compound's usual crystal, against free H2O at 0 K, in meV per cation", "methods_and_checks": ["Single points, in VASP unless another code is named, on r²SCAN+rVV10 structures that the learned potential PET-MAD searched, at 0 K with static nuclei. One-shot HSE06 is HSE06's energy and levels on r²SCAN+rVV10's orbitals, without self-consistency. It hasn't been checked against measurements. A search with twice the effort, from another seed, found a lower form, by over 0.02 J/m², in 3 of 34 films with an ending or moved ions that keep their phase. The largest gain was 0.09 J/m², or 8% of their mean surface energy. The records give the forms so found, but a film with no such start may have missed as much."], "members": [{"member": "HfO2", "r²SCAN+rVV10": 8.2, "r²SCAN": 16.4, "PBEsol": 0.4, "LDA": -79.5, "one-shot HSE06": 53.2, "HSE06": 52.8}, {"member": "ZrO2", "r²SCAN+rVV10": -5.5, "r²SCAN": 2.4, "PBEsol": -7.6, "LDA": -86.1, "one-shot HSE06": 42.2, "HSE06": 41.5}, {"member": "Hf0.5Zr0.5O2", "r²SCAN+rVV10": -0.1, "r²SCAN": 7.8, "PBEsol": -4.5, "LDA": -83.0, "one-shot HSE06": 46.2, "HSE06": 45.7}], "agreement": {"margin": 3.0, "all methods": {"on_each_member's_sign": {"agree": 0, "disagree": 3}, "on_each_pair's_order": {"agree": 3, "disagree": 0}}, "r²SCAN against r²SCAN+rVV10": {"on_each_member's_sign": {"agree": 1, "disagree": 0, "too_close_to_tell": 2}, "on_each_pair's_order": {"agree": 3, "disagree": 0}, "mean_difference": 8.0, "mean_absolute_difference_as_percent_of_the_mean_size": 173.9, "mean_absolute_difference_in_changes_between_members_as_percent_of_their_mean_size": 2.2}, "PBEsol against r²SCAN+rVV10": {"on_each_member's_sign": {"agree": 1, "disagree": 0, "too_close_to_tell": 2}, "on_each_pair's_order": {"agree": 3, "disagree": 0}, "mean_difference": -4.77, "mean_absolute_difference_as_percent_of_the_mean_size": 103.6, "mean_absolute_difference_in_changes_between_members_as_percent_of_their_mean_size": 41.6}, "LDA against r²SCAN+rVV10": {"on_each_member's_sign": {"agree": 1, "disagree": 1, "too_close_to_tell": 1}, "on_each_pair's_order": {"agree": 3, "disagree": 0}, "mean_difference": -83.7, "mean_absolute_difference_as_percent_of_the_mean_size": 1820.3, "mean_absolute_difference_in_changes_between_members_as_percent_of_their_mean_size": 51.8}, "one-shot HSE06 against r²SCAN+rVV10": {"on_each_member's_sign": {"agree": 1, "disagree": 1, "too_close_to_tell": 1}, "on_each_pair's_order": {"agree": 3, "disagree": 0}, "mean_difference": 46.3, "mean_absolute_difference_as_percent_of_the_mean_size": 1007.2, "mean_absolute_difference_in_changes_between_members_as_percent_of_their_mean_size": 19.7}, "HSE06 against r²SCAN+rVV10": {"on_each_member's_sign": {"agree": 1, "disagree": 1, "too_close_to_tell": 1}, "on_each_pair's_order": {"agree": 3, "disagree": 0}, "mean_difference": 45.8, "mean_absolute_difference_as_percent_of_the_mean_size": 995.7, "mean_absolute_difference_in_changes_between_members_as_percent_of_their_mean_size": 17.5}}}, {"quantity": "the film's gap, in eV", "methods_and_checks": ["Single points, in VASP unless another code is named, on r²SCAN+rVV10 structures that the learned potential PET-MAD searched, at 0 K with static nuclei. One-shot HSE06 is HSE06's energy and levels on r²SCAN+rVV10's orbitals, without self-consistency. The crystals' ionisation energies in HSE06, one-shot or self-consistent, against 9 from photoemission on oxides and GaN: 7% off on average (our mark is 10%), and 3 are too large in size; the changes between them are 71% off (mark 50%), and 24 of 27 go the right way. This missed our marks. A search with twice the effort, from another seed, found a lower form, by over 0.02 J/m², in 3 of 34 films with an ending or moved ions that keep their phase. The largest gain was 0.09 J/m², or 8% of their mean surface energy. The records give the forms so found, but a film with no such start may have missed as much. With hydrogen on the faces, the levels depend on which of several nearly tied arrangements is lowest. In 33 of our first 94 watered films with several forms, those within 0.1 eV of each other differed by over 0.5 eV in the vacuum's step, and by up to 1.9 eV, or 30% of an ionisation energy. One-shot gaps are wider than self-consistent ones by 10% in TiO2, 32% in CeO2, and within 5% of them in our other compounds that had both."], "members": [{"member": "HfO2", "r²SCAN+rVV10": 4.48, "one-shot HSE06": 5.22, "HSE06": 5.02}, {"member": "ZrO2", "r²SCAN+rVV10": 4.19, "one-shot HSE06": 5.43, "HSE06": 5.2}, {"member": "Hf0.5Zr0.5O2", "r²SCAN+rVV10": 4.33, "one-shot HSE06": 5.59, "HSE06": 5.18}], "agreement": {"margin": 0.05, "all methods": {"on_each_member's_sign": {"agree": 3, "disagree": 0}, "on_each_pair's_order": {"agree": 0, "disagree": 2, "too_close_to_tell": 1}}, "one-shot HSE06 against r²SCAN+rVV10": {"on_each_member's_sign": {"agree": 3, "disagree": 0}, "on_each_pair's_order": {"agree": 1, "disagree": 2}, "mean_difference": 1.08, "mean_absolute_difference_as_percent_of_the_mean_size": 24.9, "mean_absolute_difference_in_changes_between_members_as_percent_of_their_mean_size": 179.3}, "HSE06 against r²SCAN+rVV10": {"on_each_member's_sign": {"agree": 3, "disagree": 0}, "on_each_pair's_order": {"agree": 0, "disagree": 2, "too_close_to_tell": 1}, "mean_difference": 0.8, "mean_absolute_difference_as_percent_of_the_mean_size": 18.5, "mean_absolute_difference_in_changes_between_members_as_percent_of_their_mean_size": 162.1}}}, {"quantity": "the crystal's ionisation energy through the film's faces, as their mean, in eV", "methods_and_checks": ["Single points, in VASP unless another code is named, on r²SCAN+rVV10 structures that the learned potential PET-MAD searched, at 0 K with static nuclei. One-shot HSE06 is HSE06's energy and levels on r²SCAN+rVV10's orbitals, without self-consistency. The crystals' ionisation energies in HSE06, one-shot or self-consistent, against 9 from photoemission on oxides and GaN: 7% off on average (our mark is 10%), and 3 are too large in size; the changes between them are 71% off (mark 50%), and 24 of 27 go the right way. This missed our marks. A search with twice the effort, from another seed, found a lower form, by over 0.02 J/m², in 3 of 34 films with an ending or moved ions that keep their phase. The largest gain was 0.09 J/m², or 8% of their mean surface energy. The records give the forms so found, but a film with no such start may have missed as much. With hydrogen on the faces, the levels depend on which of several nearly tied arrangements is lowest. In 33 of our first 94 watered films with several forms, those within 0.1 eV of each other differed by over 0.5 eV in the vacuum's step, and by up to 1.9 eV, or 30% of an ionisation energy. One-shot gaps are wider than self-consistent ones by 10% in TiO2, 32% in CeO2, and within 5% of them in our other compounds that had both."], "members": [{"member": "HfO2", "r²SCAN+rVV10": 5.7, "one-shot HSE06": 6.45, "HSE06": 6.42}, {"member": "ZrO2", "r²SCAN+rVV10": 5.77, "one-shot HSE06": 6.52, "HSE06": 6.49}, {"member": "Hf0.5Zr0.5O2", "r²SCAN+rVV10": 5.75, "one-shot HSE06": 6.5, "HSE06": 6.47}], "agreement": {"margin": 0.05, "all methods": {"on_each_member's_sign": {"agree": 3, "disagree": 0}, "on_each_pair's_order": {"agree": 1, "disagree": 0, "too_close_to_tell": 2}}, "one-shot HSE06 against r²SCAN+rVV10": {"on_each_member's_sign": {"agree": 3, "disagree": 0}, "on_each_pair's_order": {"agree": 1, "disagree": 0, "too_close_to_tell": 2}, "mean_difference": 0.75, "mean_absolute_difference_as_percent_of_the_mean_size": 13.1, "mean_absolute_difference_in_changes_between_members_as_percent_of_their_mean_size": null}, "HSE06 against r²SCAN+rVV10": {"on_each_member's_sign": {"agree": 3, "disagree": 0}, "on_each_pair's_order": {"agree": 1, "disagree": 0, "too_close_to_tell": 2}, "mean_difference": 0.72, "mean_absolute_difference_as_percent_of_the_mean_size": 12.5, "mean_absolute_difference_in_changes_between_members_as_percent_of_their_mean_size": null}}}, {"quantity": "the mean surface stress, in N/m", "methods_and_checks": ["Single points, in VASP unless another code is named, on r²SCAN+rVV10 structures that the learned potential PET-MAD searched, at 0 K with static nuclei. One-shot HSE06 is HSE06's energy and levels on r²SCAN+rVV10's orbitals, without self-consistency. It hasn't been checked against measurements. A search with twice the effort, from another seed, found a lower form, by over 0.02 J/m², in 3 of 34 films with an ending or moved ions that keep their phase. The largest gain was 0.09 J/m², or 8% of their mean surface energy. The records give the forms so found, but a film with no such start may have missed as much."], "members": [{"member": "HfO2", "r²SCAN+rVV10": -0.68}, {"member": "ZrO2", "r²SCAN+rVV10": -0.41}, {"member": "Hf0.5Zr0.5O2", "r²SCAN+rVV10": -0.48}]}, {"quantity": "the vacuum's level beside the polarisation's negative face, over that beside its positive one, in eV", "methods_and_checks": ["Single points, in VASP unless another code is named, on r²SCAN+rVV10 structures that the learned potential PET-MAD searched, at 0 K with static nuclei. One-shot HSE06 is HSE06's energy and levels on r²SCAN+rVV10's orbitals, without self-consistency. It hasn't been checked against measurements. A search with twice the effort, from another seed, found a lower form, by over 0.02 J/m², in 3 of 34 films with an ending or moved ions that keep their phase. The largest gain was 0.09 J/m², or 8% of their mean surface energy. The records give the forms so found, but a film with no such start may have missed as much. With hydrogen on the faces, the levels depend on which of several nearly tied arrangements is lowest. In 33 of our first 94 watered films with several forms, those within 0.1 eV of each other differed by over 0.5 eV in the vacuum's step, and by up to 1.9 eV, or 30% of an ionisation energy."], "members": [{"member": "HfO2", "r²SCAN+rVV10": -0.9, "r²SCAN": -0.9, "PBEsol": -0.82, "LDA": -0.8}, {"member": "ZrO2", "r²SCAN+rVV10": -0.63, "r²SCAN": -0.63, "PBEsol": -0.56, "LDA": -0.57}, {"member": "Hf0.5Zr0.5O2", "r²SCAN+rVV10": -0.69, "r²SCAN": -0.7, "PBEsol": -0.58, "LDA": -0.61}], "agreement": {"margin": 0.05, "all methods": {"on_each_member's_sign": {"agree": 3, "disagree": 0}, "on_each_pair's_order": {"agree": 2, "disagree": 0, "too_close_to_tell": 1}}, "r²SCAN against r²SCAN+rVV10": {"on_each_member's_sign": {"agree": 3, "disagree": 0}, "on_each_pair's_order": {"agree": 3, "disagree": 0}, "mean_difference": -0.00333, "mean_absolute_difference_as_percent_of_the_mean_size": 0.5, "mean_absolute_difference_in_changes_between_members_as_percent_of_their_mean_size": 3.7}, "PBEsol against r²SCAN+rVV10": {"on_each_member's_sign": {"agree": 3, "disagree": 0}, "on_each_pair's_order": {"agree": 2, "disagree": 0, "too_close_to_tell": 1}, "mean_difference": 0.0867, "mean_absolute_difference_as_percent_of_the_mean_size": 11.7, "mean_absolute_difference_in_changes_between_members_as_percent_of_their_mean_size": 14.8}, "LDA against r²SCAN+rVV10": {"on_each_member's_sign": {"agree": 3, "disagree": 0}, "on_each_pair's_order": {"agree": 2, "disagree": 0, "too_close_to_tell": 1}, "mean_difference": 0.08, "mean_absolute_difference_as_percent_of_the_mean_size": 10.8, "mean_absolute_difference_in_changes_between_members_as_percent_of_their_mean_size": 14.8}}}, {"quantity": "the polar shift in the film's middle, as a percentage of the crystal's", "methods_and_checks": ["Single points, in VASP unless another code is named, on r²SCAN+rVV10 structures that the learned potential PET-MAD searched, at 0 K with static nuclei. One-shot HSE06 is HSE06's energy and levels on r²SCAN+rVV10's orbitals, without self-consistency. It hasn't been checked against measurements. A search with twice the effort, from another seed, found a lower form, by over 0.02 J/m², in 3 of 34 films with an ending or moved ions that keep their phase. The largest gain was 0.09 J/m², or 8% of their mean surface energy. The records give the forms so found, but a film with no such start may have missed as much. With hydrogen on the faces, the levels depend on which of several nearly tied arrangements is lowest. In 33 of our first 94 watered films with several forms, those within 0.1 eV of each other differed by over 0.5 eV in the vacuum's step, and by up to 1.9 eV, or 30% of an ionisation energy."], "members": [{"member": "HfO2", "r²SCAN+rVV10": 109.0}, {"member": "ZrO2", "r²SCAN+rVV10": 108.0}, {"member": "Hf0.5Zr0.5O2", "r²SCAN+rVV10": 108.0}]}]}